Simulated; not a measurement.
{"formula": "NbS2Cl2", "space_group": "C2/m", "property": "lattice thermal conductivity", "of": {"temperature_K": 300}, "method": {"name": "the phonons' Boltzmann equation with three-phonon, four-phonon and isotope scattering, and wave-like tunnelling between branches, on forces from r²SCAN+rVV10", "program": "The DFT code, phono3py 4.13 and FourPhonon 1.3, with our own scripts for the force constants", "known_error": "In our test of r²SCAN+rVV10 near 300 K on 14 crystals of layers or chains, and none of molecules, it was typically a factor of 1.4 from the measured value, and mostly too high."}, "notes": ["The conductivity is a mean over directions, for the perfect lattice as it is at 0 K, whether or not that survives to this temperature.", "The force constants were fitted to the forces in 142 randomly displaced supercells, with Born charges found by perturbation theory with r²SCAN.", "Across weak bonds the value is the least sure: in three layered crystals, other random supercells moved it by 11 to 24%, and the ratio of the best direction to the worst by up to 37%.", "The strongest bonds set the cubic forces' share, which says little of a loosely held atom.", "The carriers' medians are weighted by the heat that each mode carries, and that of the free path needn't be the product of the other two. These medians follow whichever modes still carry the heat, so more scattering can raise them.", "The carriers' speed along a direction is only its part that way, and the figures that name no direction are of the mean.", "Branches are counted from the lowest at each wavevector.", "The phonons' mesh has 990 wavevectors, and a listed mode's share of the heat is that of all its equivalent wavevectors together. The modes nearest Γ also stand for the longer waves that the mesh misses, so their shares, and those of the lowest frequencies, depend on the mesh.", "Tunnelling between branches is in the conductivity, and is left out of the shares of the heat and of the medians.", "The grains' walls are taken to scatter every phonon. The values by axis within one grain include tunnelling.", "An element's sites are numbered in the order in which the structure lists them.", "Wavevectors q are in the reciprocal axes of the conventional cell.", "The remaining notes are on the crystal's structure and ground state.", "The gap in r²SCAN+rVV10 is typically 20 to 30% too narrow, by our tests."], "values": {"conductivity_W_per_m_K": 6.8, "conductivity_by_axis_W_per_m_K": {"a": 7.5, "b": 12, "c": 1.9}, "principal_conductivities_W_per_m_K": [1.1, 7.5, 12], "isotopically_pure_conductivity_W_per_m_K": 6.9, "conductivity_in_100_nm_grains_W_per_m_K": 4.2, "conductivity_by_axis_within_one_100_nm_grain_W_per_m_K": {"a": 4.8, "b": 7.1, "c": 1.2}, "frequency_below_which_heat_is_carried_in_100_nm_grains_cm-1": {"50%": 64, "90%": 127}, "percent_of_heat_by_the_lowest_three_branches_in_100_nm_grains": 79, "lattice_thermal_diffusivity_mm2_per_s": 4.0, "isochoric_heat_capacity_MJ_per_m3_K": 1.68, "heat_carriers": {"median_free_path_nm": 51, "median_speed_km_per_s": 3.0, "median_lifetime_ps": 15, "percent_of_heat_capacity_that_carries_half_the_heat": 1.5}, "heat_carriers_along_the_best_direction": {"median_speed_km_per_s": 2.9, "median_lifetime_ps": 15, "percent_of_heat_capacity_that_carries_half_the_heat": 0.82}, "heat_carriers_along_the_worst_direction": {"median_speed_km_per_s": 1.5, "median_lifetime_ps": 28, "percent_of_heat_capacity_that_carries_half_the_heat": 0.19}, "frequency_below_which_heat_is_carried_cm-1": {"50%": 50, "90%": 110}, "percent_of_heat_by_frequency_cm-1": {"0 to 40": 33, "40 to 60": 24, "60 to 80": 20, "80 to 100": 10, "100 to 120": 4, "120 to 140": 3, "over 140": 5}, "percent_of_heat_by_branch": {"1": 18, "2": 29, "3": 39, "4": 3, "5": 2, "6": 3, "7 to 30": 5}, "modes_that_carry_the_most_heat": [{"branch": 3, "at": "q = (0, 1/5, 1/9)", "equivalent_wavevectors": 4, "frequency_cm-1": 35, "speed_km_per_s": 5.3, "lifetime_ps": 57, "percent_of_heat": 3.1}, {"branch": 3, "at": "q = (0, 1/5, 0)", "equivalent_wavevectors": 2, "frequency_cm-1": 34, "speed_km_per_s": 5.6, "lifetime_ps": 72, "percent_of_heat": 2.8}, {"branch": 3, "at": "q = (1/11, 0, 0)", "equivalent_wavevectors": 2, "frequency_cm-1": 24, "speed_km_per_s": 4.8, "lifetime_ps": 80, "percent_of_heat": 1.8}, {"branch": 2, "at": "q = (1/11, 1/5, 0)", "equivalent_wavevectors": 4, "frequency_cm-1": 23, "speed_km_per_s": 3.1, "lifetime_ps": 92, "percent_of_heat": 1.7}, {"branch": 3, "at": "q = (1/11, 1/5, 0)", "equivalent_wavevectors": 4, "frequency_cm-1": 44, "speed_km_per_s": 5.5, "lifetime_ps": 28, "percent_of_heat": 1.6}, {"branch": 3, "at": "q = (1/11, 1/5, −1/9)", "equivalent_wavevectors": 4, "frequency_cm-1": 45, "speed_km_per_s": 5.5, "lifetime_ps": 27, "percent_of_heat": 1.5}, {"branch": 3, "at": "q = (1/11, 0, −1/9)", "equivalent_wavevectors": 2, "frequency_cm-1": 25, "speed_km_per_s": 4.6, "lifetime_ps": 63, "percent_of_heat": 1.5}, {"branch": 2, "at": "q = (1/11, 1/5, −1/9)", "equivalent_wavevectors": 4, "frequency_cm-1": 24, "speed_km_per_s": 3.0, "lifetime_ps": 70, "percent_of_heat": 1.2}], "heat_capacity_weighted_anharmonic_linewidth_percent_of_frequency": 0.93, "cubic_forces_at_classical_thermal_displacements_percent_of_harmonic": 15, "four_phonon_percent_of_heat_carrying_phonons_scattering": 6, "tunnelling_percent_of_conductivity": 2}, "structure": {"cell": {"a": 6.258, "b": 11.107, "c": 6.666, "beta": 110.84}, "sites": [["Nb", "4g", 0, 0.129, 0], ["S", "4i", 0.1513, 0, 0.326], ["S", "4i", 0.3448, 0, 0.1413], ["Cl", "8j", 0.2235, 0.2075, 0.769]], "relaxed_in": "r²SCAN+rVV10", "starting_structure": "a measured one from the Crystallography Open Database"}, "ground_state": {"method": "r²SCAN+rVV10", "program": "dft", "energy_above_hull_meV_per_atom": 0, "magnetic_order": "none"}, "notes_on_the_results": {"notes": ["The direction of the lowest principal value lies along the normal to a and b.", "The conductivity would be 7% higher without four-phonon scattering, and 6% lower in the relaxation-time approximation.", "Our own correction for the longest sound waves, which phono3py's mesh samples poorly, gives 9% of the conductivity.", "By the fitted force constants, the lowest optical mode at Γ is 95 cm⁻¹, with 56% of its kinetic energy on S (28% on S2 and 28% on S1) and 44% on Cl; and the lowest mode of the waves that double the cell, at q = (0, 0, 1/2), is 25 cm⁻¹, moving the atoms mostly along a, with 41% of its kinetic energy on Nb, 31% on Cl and 27% on S (14% on S2 and 14% on S1). Under 40 cm⁻¹ the fit can be off by tens of cm⁻¹, and can hide a weak instability. A mode can be low because its atoms are heavy, so these shares needn't show which atom is held most loosely.", "A separate calculation of its harmonic spectrum, by frozen waves, found no imaginary mode at its own wavevectors."]}, "run_times": {"this_property": ["Drawing of randomly displaced supercells: 1 s on 4 vCPUs (Intel Xeon).", "r²SCAN+rVV10 single point, 136 runs: from 6 s (30 atoms, 12 k-points) to 26 s (50 atoms, 18 k-points) on 16 vCPUs (AMD EPYC), summing to 24 min.", "r²SCAN+rVV10 single point, 10 runs (30 atoms): from 13 s (2×2×2 k-mesh) to 18 s (9 k-points) on 4 vCPUs (AMD EPYC), summing to 2.7 min.", "r²SCAN DFPT permittivity and Born charges with their ground state (10 atoms, 80 k-points, further k-points of its own for the field's response): 7 s on 16 vCPUs (AMD EPYC).", "phono3py and FourPhonon, phonon Boltzmann transport with three-phonon scattering and randomly sampled four-phonon processes, after a fit of force constants to given forces (10 atoms, 990 three-phonon q-points): 5.7 min on 16 vCPUs (AMD EPYC).", "Together these used 8.2 vCPU-hours."]}}